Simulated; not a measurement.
{"formula": "LaIrCuZn", "space_group": "R3m", "property": "orbital make-up of the electronic states", "method": {"name": "r²SCAN, with Löwdin's projections of the states", "program": "our DFT code", "known_error": "In our tests on 61 crystals, our DFT code and VASP agreed within 0.05 eV on a centre and 1 point on a share nine times in ten, but another choice of orbitals often changes a share by 10 to 60% of itself, and typically moves a centre by 0.1 eV, or by 0.3 for an early metal's d and 0.7 for a metal's p."}, "notes": ["Our DFT code projects the states on free atoms' orbitals, made orthogonal by Löwdin's method, and our own script averages over energy, so counts and shares are approximate.", "A shell's centre is the mean energy of the middle 80% of its filled states, over all its element's atoms, and its marks are the means around their 10% and 90% points. Its count includes its share of the bonds, so a formally empty shell has one too.", "In our tests against measurement (in arXiv:1505.05245 and arXiv:2007.11150), r²SCAN put the d states of Zn and Cd 1.6 to 3.2 eV too high.", "Energies are from the Fermi level, and states are counted down to −12 eV, or −17 for La 5d and Zn 3d. A shell may have gaps between its marks, so its centre is a mean and needn't be a level. Weight in a distant band can pull a mark far out, and the centre too.", "Densities of states are of both spins, and are converged to about 5%, except beside narrow peaks and in dips. Those at the Fermi level are averaged over about 0.1 eV, so beside a steep edge they take in its tail.", "The rest of the states lies in shells that aren't named, such as most elements' outer s, or in no orbital, as between the atoms. Most metals' empty p shells aren't projected on, so their neighbours' counts and shares take in part of that weight.", "The d shell of La is wide enough to take in part of the neighbours' states, so its weight in the filled states and at the Fermi level can be too high.", "The f shell of La is empty in the free atom, so its count is mixed in from other states, and its weight in the filled states and at the Fermi level depends much on the projection.", "These states are calculated without spin–orbit coupling, which would split Ir 5d."], "structure": {"cell": {"a": 4.32, "c": 14.748}, "sites": [["La", "3a", 0, 0, 0], ["Ir", "3a", 0, 0, 0.2044], ["Cu", "3a", 0, 0, 0.8057], ["Zn", "3a", 0, 0, 0.5116]], "relaxed_in": "r²SCAN", "starting_structure": "a calculated one from the Alexandria database"}, "values": {"filled_shells": {"La 5d": {"electrons_per_atom": 2.3, "centre_eV": -2.56, "lower_mark_eV": -5.6, "upper_mark_eV": -0.4}, "La 4f": {"electrons_per_atom": 0.2, "centre_eV": -1.96, "lower_mark_eV": -4.1, "upper_mark_eV": -0.3}, "Ir 5d": {"electrons_per_atom": 8.3, "centre_eV": -2.36, "lower_mark_eV": -4.4, "upper_mark_eV": -1.1}, "Cu 3d": {"electrons_per_atom": 9.7, "centre_eV": -3.18, "lower_mark_eV": -4.0, "upper_mark_eV": -1.9}, "Zn 3d": {"electrons_per_atom": 9.9, "centre_eV": -7.3, "lower_mark_eV": -7.5, "upper_mark_eV": -6.8}}, "states_at_the_fermi_level_per_eV_per_atom": 0.53, "mean_states_per_eV_per_atom_in_ranges_from_the_fermi_level": {"−1.5 to 0 eV": 0.68, "−0.3 to 0 eV": 0.51, "0 to 0.3 eV": 0.42, "0 to 1.5 eV": 0.66}, "shares_at_the_fermi_level_percent": {"La 5d": 33, "Ir 5d": 22, "Cu 3d": 4, "La 4f": 4, "Zn 3d": 1, "the rest": 36}, "states_at_the_fermi_level_per_eV_per_atom_of_its_element": {"La 5d": 0.71, "La 4f": 0.085, "Ir 5d": 0.47, "Cu 3d": 0.086, "Zn 3d": 0.017}}, "ground_state": {"method": "r²SCAN", "program": "our DFT code", "energy_above_hull_meV_per_atom": 73, "magnetic_order": "none"}, "notes_on_the_results": {"notes": ["Within 1.5 eV of the Fermi level the density of states, per eV and atom and averaged over about 0.1 eV, is highest (1.29) at −1.40 eV. It stays above half of that from −2.68 to −1.02 eV, which reaches beyond those 1.5 eV. Within 1.5 eV of the Fermi level it is lowest (0.34) at −0.35 eV."]}, "run_times": {"this_property": ["Our DFT code, r²SCAN single point with density of states (4 atoms, 10×10×10 k-mesh, 18×18×18 k-mesh for the density of states): 75 s on 4 vCPUs (AMD EPYC)."]}}